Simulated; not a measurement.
{"formula": "SrAu5", "space_group": "F-43m", "property": "electric field gradients and quadrupole couplings", "method": {"name": "r²SCAN", "program": "dft", "known_error": "These runs use's own PAW data, which differ from the ground state's."}, "notes": ["The gradients are for atoms at rest. Vzz is the tensor's principal value of largest size. A coupling is the size of eQVzz/h, for the isotope's tabulated quadrupole moment Q (Stone, IAEA, INDC(NDS)-0833, 2021). A site's number counts its element's sites in the structure's order.", "Spin–orbit coupling is left out, which can move the gradients at and beside Au. In our tests it moved some heavy elements' by next to nothing, and Bi's in Bi₂Se₃ by over half."], "caution": "The crystal's structure or ground state is in some doubt; see the notes after the results.", "values": {"sites": {"Sr": {"Vzz_1e21_V_per_m2": 0.0}, "Au1": {"Vzz_1e21_V_per_m2": 0.0}, "Au2": {"Vzz_1e21_V_per_m2": -28.0, "asymmetry": 0.0, "Vzz_axis": "along ⟨111⟩", "isotope": "197Au", "quadrupole_coupling_size_MHz": 371, "highest_NQR_line_MHz": 185}}}, "structure": {"cell": {"a": 7.895}, "sites": [["Sr", "4a", 0, 0, 0], ["Au", "4c", 0.25, 0.25, 0.25], ["Au", "16e", 0.6245, 0.6245, 0.6245]], "relaxed_in": "r²SCAN", "starting_structure": "a guess, made by putting other elements into another crystal's structure, and relaxing or resizing it with learned potentials"}, "ground_state": {"method": "r²SCAN", "program": "dft", "energy_above_hull_meV_per_atom": 29, "magnetic_order": "none"}, "notes_on_the_results": {"notes": ["By Löwdin's projections in the DFT code, Au2's d orbitals hold 9.71 electrons, and dxy + dx²−y² − (dxz + dyz)/2 − dz² is +0.05, with z along the axis of Vzz. These counts move charge from anions to cations, so they compare only between sites with like neighbours, and to about 0.03 electron. A positive imbalance makes Vzz more positive, but uneven p orbitals, which aren't counted, often outweigh it.", "The gradient at Au2 is less sure than the known error says. Those of linear gold(I) were 11 to 38% too small, and those of square-planar gold(III) up to 1.9 mm/s off, most of all where the measured one is near zero.", "The remaining notes are on the crystal's structure and ground state.", "The crystal lies 29 meV per atom above another structure of this formula, a measured one (COD 1510572) in space group P6/mmm."]}, "run_times": {"this_property": ["r²SCAN single point with electric field gradients (6 atoms, 15×15×15 k-mesh): 67 s on 4 vCPUs (Intel Xeon).", "r²SCAN single point with electric field gradients on a coarser k-mesh as a check (6 atoms, 12×12×12 k-mesh): 83 s on 4 vCPUs (Intel Xeon).", "r²SCAN single point (6 atoms, 9×9×9 k-mesh): 14 s on 4 vCPUs (Intel Xeon).", "Together these used 11 vCPU-minutes."]}}